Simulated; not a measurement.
{"formula": "Mn5CuAl6", "space_group": "Cmmm", "property": "magnetic moments under pressure", "method": {"name": "r²SCAN, from cells of slightly less and more volume with the shape and atoms relaxed, at 0 K", "program": "dft", "known_error": "In our tests of r²SCAN on three strongly magnetic metals, the net moment's fall with pressure was within 12% of the measured one in two of them, but three times too small in YFe₂, and in 29 crystals whose d ln m/d ln V was 1 or more, another meta-GGA found no magnetic order in half, and typically differed by a factor of two in the rest."}, "notes": ["r²SCAN can give V, Cr or Mn moments that are too large, or that the real metal lacks, and may then make it far too soft. In one test, on ten metals in which a third or more of the atoms were of those elements and had at least 1 μB, three bulk moduli were 24 to 43% below the measured ones, and the rest within 18%.", "The remaining notes are on the crystal's structure and ground state.", "r²SCAN can give a metal moments that are too large, or that the real one lacks, and can choose the wrong order.", "r²SCAN's large moments on Mn made several metals' volumes over 5% too large in our tests."], "caution": "The crystal's structure or ground state is in some doubt; see the notes after the results.", "values": {"log_moment_slope_with_log_volume": 1.04, "hydrostatic_bulk_modulus_GPa": 98.8}, "structure": {"cell": {"a": 3.929, "b": 11.85, "c": 7.086}, "sites": [["Mn", "2a", 0, 0, 0], ["Mn", "4i", 0, 0.3346, 0], ["Mn", "4j", 0, 0.3316, 0.5], ["Cu", "2d", 0, 0, 0.5], ["Al", "4l", 0, 0.5, 0.2537], ["Al", "8n", 0, 0.167, 0.2504]], "relaxed_in": "r²SCAN", "starting_structure": "a calculated one from the Alexandria database"}, "ground_state": {"method": "r²SCAN", "program": "dft", "energy_above_hull_meV_per_atom": 11, "magnetic_order": "ferrimagnetic"}, "notes_on_the_results": {"notes": ["With 2% less and more volume (steps of 0.02 in ln V), and the shape and atoms relaxed, in the same magnetic order, the pressure changes by +2.04 and −1.91 GPa, which is a bulk modulus of 98.8 GPa. Each 1% of volume changes a by 0.26%, b by 0.25% and c by 0.49%.", "The integral of the spin density's size, which is 1.47 μB per atom, changes by −2.14% when squeezed and by +2.01% when stretched, so d ln m/d ln V is 1.04. The net moment changes by −0.119 and +0.099 μB per formula unit.", "The remaining notes are on the crystal's structure and ground state.", "The crystal's relaxation moved far from the starting structure."]}, "run_times": {"this_property": ["r²SCAN relaxation in a fixed cell, 6 runs (12 atoms, 540 k-points, spin-polarised): from 25 s (2 steps) to 78 s (3 steps) on 16 vCPUs (Intel Xeon), summing to 4.4 min."]}}